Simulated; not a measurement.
{"formula": "Bi4O3(BO3)2", "space_group": "P2_1/c", "property": "relaxed structure and ground state", "method": {"name": "r²SCAN+rVV10", "program": "dft", "spin_orbit_shift_from": {"band gap": "r²SCAN+rVV10+SOC", "formation energy": "r²SCAN+rVV10+SOC"}, "in_general": "The crystal is relaxed with density functional theory in a plane-wave PAW code, using r²SCAN+rVV10, with spin. That is r²SCAN, a meta-GGA functional, with the nonlocal rVV10 term for dispersion forces. DFT starts from a learned potential's guess (PET-MAD or PET-OMat) where that lies near the starting structure, and from the starting structure too where the guess goes far. A few collinear magnetic orders are tried wherever a moment survives, and the relaxation keeps the starting symmetry unless such an order lowers it. All this is at 0 K, for perfectly ordered crystals, without zero-point energy, spin–orbit coupling or a Hubbard U."}, "caution": "Some of these results are doubtful; see the notes after them.", "values": {"volume_Å3_per_atom": 13.4, "density_g_per_cm3": 8.27, "formation_energy_eV_per_atom": -1.821, "cohesive_energy_eV_per_atom": 5.05, "band_gap_eV": 3.23, "least_direct_gap_eV": 3.23, "formation_energy_with_spin_orbit_eV_per_atom": -1.694, "band_gap_with_spin_orbit_eV": 2.8, "magnetic_order": "none"}, "structure": {"cell": {"a": 11.08, "b": 6.578, "c": 11.035, "beta": 91.08}, "sites": [["Bi", "4e", 0.0032, 0.0727, 0.1595], ["Bi", "4e", 0.1568, 0.5591, 0.0195], ["Bi", "4e", 0.3064, 0.0442, 0.9922], ["Bi", "4e", 0.4905, 0.0179, 0.3459], ["B", "4e", 0.2507, 0.233, 0.7662], ["B", "4e", 0.2754, 0.7457, 0.2457], ["O", "4e", 0.0003, 0.6015, 0.8927], ["O", "4e", 0.1169, 0.6018, 0.5043], ["O", "4e", 0.1598, 0.6781, 0.2211], ["O", "4e", 0.1762, 0.2292, 0.8664], ["O", "4e", 0.2122, 0.1839, 0.1583], ["O", "4e", 0.3132, 0.7071, 0.8614], ["O", "4e", 0.353, 0.7385, 0.6486], ["O", "4e", 0.3637, 0.1529, 0.7833], ["O", "4e", 0.4215, 0.156, 0.5143]], "relaxed_in": "r²SCAN+rVV10", "starting_structure": "a measured one from the Crystallography Open Database", "before_relaxation": {"space_group": "P2_1/c", "cell": {"a": 11.107, "b": 6.627, "c": 11.044, "beta": 91.04}, "sites": [["Bi", "4e", 0.0022, 0.0768, 0.1592], ["Bi", "4e", 0.157, 0.5622, 0.0187], ["Bi", "4e", 0.3053, 0.0476, 0.9915], ["Bi", "4e", 0.492, 0.0177, 0.3469], ["B", "4e", 0.2514, 0.2352, 0.7668], ["B", "4e", 0.2712, 0.742, 0.2476], ["O", "4e", 0.0024, 0.6053, 0.8942], ["O", "4e", 0.1194, 0.6055, 0.502], ["O", "4e", 0.16, 0.6795, 0.2197], ["O", "4e", 0.1788, 0.2291, 0.8674], ["O", "4e", 0.2108, 0.1861, 0.1593], ["O", "4e", 0.3112, 0.7092, 0.8597], ["O", "4e", 0.353, 0.7461, 0.6465], ["O", "4e", 0.3642, 0.1565, 0.7818], ["O", "4e", 0.4203, 0.1528, 0.5125]]}}, "measured": ["Measured at an unlisted temperature: a = 11.107 Å, b = 6.627 Å, c = 11.044 Å and β = 91.04° (Hyman and Perloff, Acta Crystallographica B, 1972; COD 2105402). The relaxed volume is 1.1% smaller. In the measured cell, the relaxed fractional coordinates put every atom within 0.06 Å of its measured place."], "notes_on_the_results": {"notes": ["Relaxed Bi₄O₃(BO₃)₂: space group P2_1/c, 60 atoms in the primitive cell, 13.40 Å³ per atom, 8.27 g/cm³", "Neighbours: Bi1 has 7 O (5 at 2.22 to 2.43 and 2 at 2.82 Å) [2 more O at 3.19 to 3.23 Å]. Bi2 has 8 O (4 at 2.23 to 2.36 and 4 at 2.67 to 2.96 Å) [1 more O at 3.26 Å]. Bi3 has 7 O at 2.32 to 2.65 Å. Bi4 has 6 O at 2.14 to 2.67 Å [1 more O at 3.13 Å]. B1 and B2 have 3 O at 1.37 to 1.39 Å. O1 has 4 Bi (3 at 2.22 to 2.27 and 1 at 2.82 Å). O2 has 4 Bi at 2.23 to 2.43 Å. O3 has 1 B at 1.38 Å and 2 Bi at 2.36 Å. O4 has 1 B at 1.39 Å and 3 Bi (1 at 2.33, 1 at 2.76 and 1 at 2.82 Å). O5 and O7 have 1 B at 1.37 to 1.39 Å and 3 Bi (2 at 2.32 to 2.58 and 1 at 2.90 to 2.96 Å). O6 and O8 have 1 B at 1.37 Å and 3 Bi at 2.45 to 2.67 Å. O9 has 3 Bi (1 at 2.14, 1 at 2.22 and 1 at 2.36 Å). The shortest Bi–B distance is 2.84 Å and Bi–Bi 3.41 Å.", "Formation energy: −1.821 eV per atom, from rhombohedral Bi (space group R-3m), α-rhombohedral B (space group R-3m) and O₂ molecules.", "Magnetism: no moments survive from a start with parallel spins.", "Band gap (r²SCAN+rVV10): 3.23 eV, direct, at Γ.", "Band gap in r²SCAN+rVV10, with spin–orbit coupling: 2.80 eV, against 3.23 eV without it. The edges weren't searched for, so the gap with it may be narrower. With it the gap is direct, or nearly so.", "In r²SCAN+rVV10 the coupling raises the formation energy by 0.127 eV per atom, to −1.694."], "on_the_method": {"caveats": ["The edges weren't searched for, so the gap with spin–orbit coupling may be narrower. With it the gap is direct, or nearly so."]}}, "run_times": {"this_calculation": ["The learned potential PET-MAD, first guess at the structure, which DFT may not use (60 atoms): 16 s on 4 vCPUs (AMD EPYC).", "r²SCAN+rVV10 single point, 3 runs (60 atoms): from 10 s (12 k-points) to 39 s (54 k-points) on 16 vCPUs (AMD EPYC), summing to 87 s.", "r²SCAN+rVV10 relaxation (60 atoms, 12 k-points, 9 steps): 69 s on 16 vCPUs (Intel Xeon).", "r²SCAN+rVV10 single point with band energies, 2 runs (60 atoms, 12 k-points): 11 s (bands at 5 k-points) and 37 s (bands at 58 k-points) on 16 vCPUs (AMD EPYC).", "r²SCAN+rVV10+SOC single point with band energies (60 atoms, 12 k-points, bands at 12 k-points): 2.1 min on 16 vCPUs (Intel Xeon).", "Together these used 89 vCPU-minutes."]}}